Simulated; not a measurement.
{"material": "amorphous SiO₂/largely crystalline HfO₂ with an oxide layer of 50% Ge and 50% Tl", "family": "dipole layers between amorphous silica and largely crystalline hafnia", "design": {"dopant": "Tl", "codopant": "Ge", "share": 50}, "added_cations_1e14_per_cm2": {"Ge": 3.63, "Tl": 3.63}, "method": "Learned potentials made this structure. NEP89 quenched the two films, and PET-MAD relaxed them, and then, with every mass set to 25 u, melted the middle of the stack at 5000 K, held it at 3200 K for 4.5 ps, cooled it to 1400 K in 9 ps and then to 100 K, and relaxed it. r²SCAN at 500 eV (PAW, Γ point, dipole correction) then relaxed it for up to 12 steps, towards 0.12 eV/Å. Atoms tagged 0 stayed where the potentials put them, and those tagged 2 moved as one body. The undoped stacks' and crystalline oxides' values were calculated beforehand in the DFT code, with the same PAW files. A threshold shift is the vacuum step of a blank, which is the same stack with a layer of HfO₂, less this stack's.", "check_against_measurements": "This method missed its check: for six elements, differences between mean shifts were 0.32 V off, where 0.25 was allowed and predicting no change gives 0.44. That supports a large change's direction, and not its size. The other quantities are unchecked. No measured shift was compared for Ge. No measured shift was compared for Tl.", "limits": "There is no silicon channel, gate metal or fixed charge, and the layer was put at the interface by hand. The potentials have no explicit long-range electrostatics. PET-MAD's energies favour large dipoles more than r²SCAN's do, so it probably exaggerates differences between layers. The slab's free faces can set its gap. The melt's height is fixed by an assumed volume for each oxide, which the added thickness mostly repeats.", "note": "This is one small glass. Its step scatters from glass to glass by 0.6 to 1.2 V, depending on the layer, so only the mean of many is a prediction. A state's shares are as the DFT code divides it among the atoms, and another division would give other shares.", "zero_of_the_shifts": "The blank only adds HfO₂ to HfO₂, which should shift nothing, yet its vacuum step lies 0.26 ± 0.05 V from that of the stack with no layer, for an unknown cause. So the zero of these shifts is unsure by about that much, and those from the blank were mostly more negative than the measured ones.", "threshold_shift_of_all_cells_V": {"mean": -0.809, "standard_error": 0.084, "cells": 128, "mean_from_the_stack_with_no_layer": -0.544}, "r2SCAN": {"vacuum_step_hafnia_less_silica_eV": -0.924, "slab_gap_eV": 3.837, "highest_filled_state_shares": {"Si": 0.01, "O": 0.86, "Hf": 0.04, "Ge": 0.01, "Tl": 0.09}, "lowest_empty_state_shares": {"Si": 0.0, "O": 0.47, "Hf": 0.51, "Ge": 0.0, "Tl": 0.01}, "threshold_shift_V": -0.556, "largest_force_left_eV_per_angstrom": 0.106, "dopants": {"Ge": {"effective_coordination_number": 4.6, "oxygen_bond_angstrom": 1.805, "share_of_its_oxygens_on_Si": 0.35, "share_of_its_oxygens_on_Hf": 0.59}, "Tl": {"effective_coordination_number": 3.28, "oxygen_bond_angstrom": 2.66, "share_of_its_oxygens_on_Si": 0.83, "share_of_its_oxygens_on_Hf": 0.17}}, "Si_O_Si_bridges": 42, "oxygens_on_one_Si": 12, "O_O_bonds": 0}, "structure_from_the_learned_potentials": {"cell_angstrom": [10.5, 10.5, 29.0], "elements": "Si O Si O O O O O O Si O O Si O O O Si O O O Si O O O Si O O O O O Si O Si Si Si Si Si Si O O O O O Si Si O O O Si O O Si O Si Si O O Si O Si O O O O Si O O O O O Si O O Hf O O O O O O O O Hf Hf O Hf O O Hf O O O O O O O O O Hf Hf Hf Hf Hf Hf Hf O Hf O O O O O Hf Hf Hf Hf O O O Hf O O O Hf O O O Hf O O O O O Hf Hf O O O O Hf O Hf O O O Ge O Ge O O Tl Ge O Tl O O O Tl Ge O O Tl", "tags": "001010011000010001111111000001010000111000110110110101100110010001101110211221221112112121212112221212111221111211212211222211222212122112121221111111111111111111", "positions_angstrom": [[4.132, 8.754, 5.874], [2.688, 8.373, 5.172], [9.315, 9.508, 12.052], [7.721, 10.191, 6.235], [7.961, 8.606, 12.176], [3.812, 10.216, 6.482], [1.936, 1.716, 5.992], [4.263, 2.533, 10.218], [3.97, 8.939, 11.995], [5.612, 3.394, 6.586], [0.353, 2.418, 8.082], [10.269, 0.332, 6.588], [8.254, 7.881, 8.409], [9.341, 2.773, 10.287], [8.756, 3.938, 7.844], [3.432, 5.638, 8.292], [9.342, 2.672, 8.676], [2.19, 1.11, 10.828], [1.896, 7.542, 12.606], [6.845, 2.183, 10.336], [3.519, 7.563, 12.807], [5.697, 4.674, 10.408], [8.0, 2.582, 12.61], [1.418, 6.582, 10.094], [0.407, 1.832, 6.544], [3.043, 1.366, 8.262], [9.001, 9.326, 8.392], [4.945, 4.82, 6.163], [0.233, 7.231, 5.494], [10.401, 8.567, 11.227], [9.237, 6.753, 5.932], [3.539, 7.956, 9.573], [8.638, 3.799, 6.218], [2.546, 6.866, 8.917], [3.883, 5.871, 6.737], [1.753, 7.31, 6.02], [0.76, 7.195, 11.495], [8.037, 3.191, 14.118], [4.452, 10.427, 9.886], [9.83, 2.774, 5.717], [2.514, 5.866, 5.842], [5.71, 3.415, 8.19], [1.014, 4.311, 14.231], [2.024, 3.893, 15.488], [7.04, 8.724, 6.016], [5.212, 4.204, 12.908], [9.908, 9.761, 13.522], [8.46, 1.379, 8.198], [5.671, 3.182, 9.785], [8.822, 0.407, 11.32], [4.424, 7.41, 6.762], [7.183, 7.628, 11.158], [5.634, 8.903, 5.212], [5.409, 5.366, 11.841], [8.22, 1.921, 11.175], [9.16, 6.843, 7.555], [8.917, 5.226, 5.504], [3.422, 1.184, 9.827], [8.116, 7.244, 9.881], [3.354, 1.25, 6.693], [6.888, 8.104, 7.538], [10.368, 6.019, 12.218], [7.098, 3.296, 5.921], [4.581, 2.198, 6.182], [8.854, 0.055, 7.348], [4.016, 7.704, 14.294], [9.075, 2.324, 14.967], [1.863, 7.658, 7.639], [6.679, 6.372, 12.04], [5.976, 8.409, 10.441], [4.465, 8.932, 10.439], [8.114, 7.74, 5.269], [9.242, 1.575, 23.774], [9.26, 3.567, 19.665], [7.975, 5.057, 20.175], [6.432, 1.572, 23.824], [9.242, 5.077, 23.771], [2.783, 8.421, 20.16], [1.502, 3.323, 22.012], [3.998, 8.573, 23.775], [8.922, 8.736, 16.38], [2.91, 3.322, 18.445], [0.0, 9.248, 15.375], [0.037, 10.322, 23.4], [5.213, 8.091, 19.581], [4.481, 3.572, 19.641], [3.993, 1.58, 23.77], [2.885, 5.314, 20.163], [7.87, 1.574, 22.301], [8.422, 3.092, 17.899], [4.034, 6.822, 21.815], [4.712, 1.298, 13.55], [9.248, 8.575, 23.774], [10.259, 4.942, 17.361], [0.105, 1.772, 18.796], [3.99, 5.077, 23.775], [6.432, 5.073, 23.825], [4.027, 3.33, 21.815], [9.699, 1.946, 16.761], [5.287, 6.824, 23.4], [6.897, 1.766, 18.567], [2.621, 5.075, 22.299], [0.267, 0.257, 20.094], [6.944, 6.742, 19.685], [1.618, 5.104, 18.427], [6.753, 3.324, 22.011], [0.039, 6.824, 23.396], [2.291, 5.154, 16.442], [7.69, 8.484, 20.204], [8.148, 1.774, 20.163], [0.531, 6.964, 18.807], [9.279, 3.322, 21.817], [9.824, 6.792, 17.086], [2.15, 1.46, 18.033], [7.869, 5.074, 22.3], [4.516, 10.252, 19.62], [9.282, 10.322, 21.816], [1.183, 5.074, 23.822], [3.065, 6.956, 18.192], [8.034, 9.277, 18.207], [1.182, 1.573, 23.828], [6.439, 8.575, 23.826], [6.756, 10.323, 22.008], [5.282, 3.324, 23.398], [1.088, 8.116, 16.69], [6.29, 10.254, 18.619], [6.758, 6.825, 22.014], [5.29, 10.322, 23.399], [1.506, 10.324, 22.012], [4.032, 10.32, 21.817], [1.526, 9.945, 18.694], [9.282, 6.825, 21.814], [3.778, 0.376, 17.881], [2.625, 8.575, 22.3], [2.618, 1.574, 22.301], [2.35, 1.283, 20.15], [0.517, 4.266, 19.802], [1.508, 6.826, 22.006], [9.678, 9.539, 19.131], [0.033, 3.322, 23.401], [5.246, 5.564, 19.634], [7.874, 8.574, 22.302], [1.189, 8.572, 23.823], [7.937, 7.088, 17.972], [1.344, 2.687, 16.394], [4.966, 2.906, 14.058], [5.752, 3.324, 18.19], [10.203, 5.473, 13.905], [3.494, 3.426, 14.914], [6.562, 3.09, 14.839], [4.662, 6.103, 16.106], [3.906, 6.871, 19.872], [0.438, 0.354, 16.341], [1.585, 3.527, 11.056], [5.229, 1.629, 19.995], [4.073, 6.292, 11.913], [10.129, 6.823, 15.004], [5.686, 9.748, 14.656], [1.75, 8.218, 18.415], [8.626, 4.711, 14.02], [8.2, 0.655, 17.292], [2.405, 0.417, 13.15]]}, "structure_after_r2SCAN": {"cell_angstrom": [10.5, 10.5, 29.0], "elements": "Si O Si O O O O O O Si O O Si O O O Si O O O Si O O O Si O O O O O Si O Si Si Si Si Si Si O O O O O Si Si O O O Si O O Si O Si Si O O Si O Si O O O O Si O O O O O Si O O Hf O O O O O O O O Hf Hf O Hf O O Hf O O O O O O O O O Hf Hf Hf Hf Hf Hf Hf O Hf O O O O O Hf Hf Hf Hf O O O Hf O O O Hf O O O Hf O O O O O Hf Hf O O O O Hf O Hf O O O Ge O Ge O O Tl Ge O Tl O O O Tl Ge O O Tl", "tags": "001010011000010001111111000001010000111000110110110101100110010001101110211221221112112121212112221212111221111211212211222211222212122112121221111111111111111111", "positions_angstrom": [[4.132, 8.754, 5.874], [2.688, 8.373, 5.172], [9.364, 9.533, 11.98], [7.721, 10.191, 6.235], [8.01, 8.633, 12.152], [3.812, 10.216, 6.482], [1.936, 1.716, 5.992], [4.262, 2.552, 10.222], [3.98, 8.92, 11.972], [5.612, 3.394, 6.586], [0.353, 2.418, 8.082], [10.269, 0.332, 6.588], [8.254, 7.881, 8.409], [9.344, 2.793, 10.279], [8.756, 3.938, 7.844], [3.432, 5.638, 8.292], [9.342, 2.672, 8.676], [2.201, 1.118, 10.837], [1.895, 7.536, 12.565], [6.845, 2.186, 10.308], [3.517, 7.543, 12.776], [5.722, 4.689, 10.389], [8.013, 2.58, 12.567], [1.423, 6.568, 10.07], [0.407, 1.832, 6.544], [3.043, 1.366, 8.262], [9.001, 9.326, 8.392], [4.945, 4.82, 6.163], [0.233, 7.231, 5.494], [10.418, 8.569, 11.14], [9.237, 6.753, 5.932], [3.556, 7.954, 9.557], [8.638, 3.799, 6.218], [2.546, 6.866, 8.917], [3.883, 5.871, 6.737], [1.753, 7.31, 6.02], [0.759, 7.201, 11.449], [8.134, 3.186, 14.067], [4.445, 10.438, 9.874], [9.83, 2.774, 5.717], [2.514, 5.866, 5.842], [5.71, 3.415, 8.19], [1.125, 4.339, 14.086], [2.174, 3.911, 15.31], [7.04, 8.724, 6.016], [5.355, 4.246, 12.908], [10.022, 9.826, 13.403], [8.46, 1.379, 8.198], [5.673, 3.193, 9.781], [8.83, 0.41, 11.241], [4.424, 7.41, 6.762], [7.201, 7.668, 11.145], [5.634, 8.903, 5.212], [5.441, 5.391, 11.817], [8.223, 1.921, 11.138], [9.16, 6.843, 7.555], [8.917, 5.226, 5.504], [3.424, 1.199, 9.827], [8.117, 7.242, 9.876], [3.354, 1.25, 6.693], [6.888, 8.104, 7.538], [10.362, 6.021, 12.137], [7.098, 3.296, 5.921], [4.581, 2.198, 6.182], [8.854, 0.055, 7.348], [4.029, 7.681, 14.253], [9.242, 2.336, 14.833], [1.863, 7.658, 7.639], [6.673, 6.431, 12.031], [6.002, 8.46, 10.426], [4.475, 8.941, 10.42], [8.114, 7.74, 5.269], [9.506, 1.636, 23.59], [9.5, 3.629, 19.492], [8.233, 5.123, 19.998], [6.697, 1.633, 23.641], [9.507, 5.138, 23.588], [3.015, 8.454, 19.978], [1.767, 3.385, 21.829], [4.262, 8.634, 23.592], [9.153, 8.797, 16.238], [3.166, 3.373, 18.248], [0.218, 9.284, 15.221], [0.301, 10.383, 23.217], [5.451, 8.16, 19.405], [4.725, 3.634, 19.453], [4.257, 1.641, 23.586], [3.123, 5.376, 19.969], [8.135, 1.635, 22.118], [8.663, 3.154, 17.732], [4.298, 6.884, 21.632], [4.914, 1.274, 13.355], [9.513, 8.636, 23.591], [10.506, 5.01, 17.162], [0.343, 1.775, 18.633], [4.254, 5.138, 23.592], [6.696, 5.134, 23.642], [4.292, 3.392, 21.632], [9.925, 1.983, 16.614], [5.551, 6.885, 23.217], [7.125, 1.83, 18.39], [2.886, 5.136, 22.116], [0.534, 0.261, 19.909], [7.18, 6.806, 19.531], [1.863, 5.137, 18.222], [7.017, 3.385, 21.828], [0.304, 6.885, 23.213], [2.553, 5.168, 16.225], [7.92, 8.56, 20.032], [8.368, 1.843, 19.986], [0.794, 7.008, 18.641], [9.543, 3.384, 21.634], [10.033, 6.855, 16.959], [2.392, 1.522, 17.864], [8.134, 5.135, 22.117], [4.756, 10.324, 19.43], [9.546, 10.383, 21.633], [1.448, 5.136, 23.639], [3.334, 7.012, 17.986], [8.261, 9.338, 18.055], [1.447, 1.634, 23.645], [6.704, 8.636, 23.643], [7.021, 10.384, 21.825], [5.547, 3.385, 23.215], [1.32, 8.141, 16.499], [6.51, 10.325, 18.434], [7.022, 6.886, 21.831], [5.554, 10.383, 23.216], [1.77, 10.385, 21.829], [4.297, 10.382, 21.634], [1.797, 9.977, 18.499], [9.547, 6.886, 21.631], [4.02, 0.449, 17.686], [2.89, 8.636, 22.117], [2.883, 1.636, 22.118], [2.617, 1.325, 19.962], [0.787, 4.262, 19.575], [1.773, 6.887, 21.823], [9.935, 9.558, 18.952], [0.297, 3.384, 23.218], [5.492, 5.624, 19.465], [8.139, 8.635, 22.118], [1.454, 8.634, 23.64], [8.158, 7.152, 17.823], [1.498, 2.756, 16.271], [5.115, 2.86, 13.949], [5.988, 3.399, 18.003], [10.273, 5.478, 13.827], [3.554, 3.279, 14.693], [6.673, 3.039, 14.806], [4.914, 6.11, 15.961], [4.153, 6.93, 19.684], [0.659, 0.392, 16.163], [1.596, 3.558, 11.064], [5.469, 1.699, 19.816], [4.067, 6.263, 11.889], [10.254, 6.855, 14.872], [5.824, 9.7, 14.495], [2.005, 8.25, 18.205], [8.697, 4.716, 13.962], [8.438, 0.704, 17.149], [2.553, 0.463, 13.143]]}, "run_times": ["melt and quench of 2 cells with the learned potential PET-MAD, 64 runs (162 atoms): 2,270 to 5,699 s each on 4 vCPUs (AMD EPYC, Intel Xeon).", "r²SCAN relaxation, 128 runs (162 atoms): 89 to 699 s each on 16 vCPUs (AMD EPYC, Intel Xeon).", "HSE06 single point, 4 runs (162 atoms): 408 to 1,136 s each on 16 vCPUs (AMD EPYC, Intel Xeon)."]}